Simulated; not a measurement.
{"formula": "NaBaEuSi3O9", "space_group": "P2_12_12_1", "property": "orbital make-up of the electronic states", "method": {"name": "r²SCAN, with Löwdin's projections of the states", "program": "our DFT code", "known_error": "In our tests on 61 crystals, our DFT code and VASP agreed within 0.05 eV on a centre and 1 point on a share nine times in ten, but another choice of orbitals often changes a share by 10 to 60% of itself, and typically moves a centre by 0.1 eV, or by 0.3 for an early metal's d and 0.7 for a metal's p."}, "notes": ["Our DFT code projects the states on free atoms' orbitals, made orthogonal by Löwdin's method, and our own script averages over energy, so counts and shares are approximate.", "A shell's centre is the mean energy of the middle 80% of its filled states, over all its element's atoms, and its marks are the means around their 10% and 90% points. Its count includes its share of the bonds, so a formally empty shell has one too.", "What a shell has below the lowest energy that is counted, as in the 2s bands of N, O and F, is left out, so its count can be short.", "Energies are from the valence-band top, and states are counted down to −12 eV, or −17 for Ba 5p. A shell may have gaps between its marks, so its centre is a mean and needn't be a level. Weight in a distant band can pull a mark far out, and the centre too.", "The shares of the highest filled and the lowest empty state are means over any states that are degenerate with them. Those within 0.3 eV can differ, since a flatter band nearby can outweigh that state.", "The rest of the states lies in shells that aren't named, such as most elements' outer s, or in no orbital, as between the atoms. Most metals' empty p shells aren't projected on, so their neighbours' counts and shares take in part of that weight.", "The empty d shell of Ba is projected on for the shares, and not for the counts.", "The d shells of Ba and Eu are wide enough to take in part of the neighbours' states, so their weight in the filled states can be too high.", "These states are calculated without spin–orbit coupling, which would split Ba 5p and Eu 4f.", "The remaining notes are on the crystal's structure and ground state.", "r²SCAN puts Eu's filled 4f levels too high, which narrows the gap of a compound of divalent Eu or closes it, and its volume can be 5% too small. It also binds trivalent Eu too weakly, by about 0.6 eV for each Eu atom beyond its usual error, in our test against measurement.", "Beside the open 4f shell of trivalent Ce, Eu or Yb, the gap in r²SCAN usually opens at the 4f levels, and was 4 to 8 times too narrow in our tests on five oxides.", "r²SCAN can choose the wrong magnetic order, or give one to a crystal that really has none."], "caution": "The crystal's structure or ground state is in some doubt; see the notes after the results.", "structure": {"cell": {"a": 5.662, "b": 11.47, "c": 12.515}, "sites": [["Na", "4a", 0.0684, 0.2146, 0.1072], ["Ba", "4a", 0.1028, 0.8832, 0.0811], ["Eu", "4a", 0.1147, 0.5301, 0.1388], ["Si", "4a", 0.0963, 0.1506, 0.8588], ["Si", "4a", 0.1025, 0.8022, 0.812], ["Si", "4a", 0.1018, 0.412, 0.8776], ["O", "4a", 0.0129, 0.5039, 0.964], ["O", "4a", 0.0347, 0.5571, 0.5679], ["O", "4a", 0.0878, 0.6786, 0.7424], ["O", "4a", 0.1051, 0.9024, 0.7158], ["O", "4a", 0.1099, 0.2768, 0.9275], ["O", "4a", 0.1285, 0.3126, 0.6143], ["O", "4a", 0.1399, 0.8771, 0.3184], ["O", "4a", 0.1488, 0.5609, 0.3216], ["O", "4a", 0.156, 0.1859, 0.377]], "relaxed_in": "r²SCAN", "starting_structure": "a measured one from the Crystallography Open Database"}, "values": {"filled_shells": {"Ba 5p": {"electrons_per_atom": 5.9, "centre_eV": -10.3, "lower_mark_eV": -10.4, "upper_mark_eV": -9.3}, "Eu 5d": {"electrons_per_atom": 1.1, "centre_eV": -3.05, "lower_mark_eV": -5.2, "upper_mark_eV": -1.4}, "Eu 4f": {"electrons_per_atom": 6.2, "centre_eV": -0.79, "lower_mark_eV": -1.7, "upper_mark_eV": -0.1}, "Si 3p": {"electrons_per_atom": 0.9, "centre_eV": -4.48, "lower_mark_eV": -6.9, "upper_mark_eV": -2.1}, "O 2p": {"electrons_per_atom": 5.1, "centre_eV": -2.69, "lower_mark_eV": -5.9, "upper_mark_eV": -1.0}}, "shares_within_0.3_eV_of_the_valence_band_top_percent": {"Eu 4f": 74, "O 2p": 23, "the rest": 2}, "shares_within_0.3_eV_of_the_conduction_band_bottom_percent": {"Eu 4f": 86, "O 2p": 11, "the rest": 2}, "shares_of_the_highest_filled_state_percent": {"Eu 4f": 62, "O 2p": 35, "the rest": 2}, "shares_of_the_lowest_empty_state_percent": {"Eu 4f": 87, "O 2p": 10, "Si 3p": 1, "the rest": 2}, "other_spins_edge_below_the_valence_band_top_eV": 0.58, "other_spins_edge_above_the_conduction_band_bottom_eV": 3.78, "top_and_bottom_have_opposite_spins": false}, "ground_state": {"method": "r²SCAN", "program": "our DFT code", "energy_above_hull_meV_per_atom": 0, "magnetic_order": "ferromagnetic", "kind_of_order_is_decided_in_this_method": false}, "notes_on_the_results": {"notes": ["The highest energy at which Ba 5p holds most of the states is −10.14 eV, and the next band begins 2.40 eV above that.", "The remaining notes are on the crystal's structure and ground state.", "Its Eu has a moment of about 6 μB, which marks it as trivalent, or nearly so. The real trivalent ion has no moment in its ground state, since its orbital moment, which is left out here, cancels its spin. r²SCAN also puts its one empty majority-spin 4f level at or just above the Fermi level, which closes any real gap or makes it far too narrow.", "The magnetic order is undecided, since the lowest states are too close to rank with confidence."]}, "run_times": {"this_property": ["Our DFT code, r²SCAN single point with density of states, 2 runs (60 atoms, 45 k-points, 250-point k-mesh for the density of states, spin-polarised): 19 min each on 16 vCPUs (AMD EPYC).", "Of these, the runs added for the analysis of the shells (methods run: r²SCAN) used 5.0 vCPU-hours.", "Of these, the runs added for the analysis of the band edges (methods run: r²SCAN) used 5.0 vCPU-hours.", "A calculation may also rest on runs that weren't added for it."]}}